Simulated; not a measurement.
{"formula": "Y4RhIn12", "space_group": "Im-3m", "property": "relaxed structure and formation energy", "method": {"name": "r²SCAN", "program": "dft", "known_error": "On alloys and other crystals with few anions or none in our tests, it missed measured formation enthalpies by 0.05 eV per atom and volumes by 1.5% on average. Its competing phases and elements may have used any of our builds. Put on one zero, their energies agreed within 0.13 meV per atom in nine of ten, but about one magnetic run in fifty ended in another state."}, "notes": ["A learned potential took the relaxation's first steps, and DFT finished it. No distortion of lower symmetry was looked for, except any that an order of spins or orbitals brings, so the crystal may be unstable against one.", "The hull is built from a list of measured and predicted phases of these elements, in the same method. Most of those were relaxed by a learned potential and then loosely by DFT, which in a few left the potential's cell as it was.", "In our tests the cohesive energies of 22 transition metals missed by 0.4 eV per atom on average, and a compound carries its elements' errors in proportion.", "The states at the Fermi level are averaged over about 0.1 eV.", "A label such as In1 counts that element's sites, in the structure's order.", "The formation energy is relative to hcp Y (ferromagnetic in r²SCAN, unlike the real metal; the moments lower that metal by about 40 meV per Y atom), fcc Rh and tetragonal In.", "Our list of phases has no other structure of this formula, so none was compared."], "structure": {"cell": {"a": 9.333}, "sites": [["Y", "8c", 0.25, 0.25, 0.25], ["Rh", "2a", 0, 0, 0], ["In", "12d", 0.25, 0, 0.5], ["In", "12e", 0.2815, 0, 0]], "relaxed_in": "r²SCAN", "before_relaxation": {"source": "a guess, made by putting other elements into a known structure and scaling its cell", "space_group": "Im-3m", "cell": {"a": 9.32}, "sites": [["Y", "8c", 0.25, 0.25, 0.25], ["Rh", "2a", 0, 0, 0], ["In", "12d", 0.25, 0, 0.5], ["In", "12e", 0.2807, 0, 0]]}}, "values": {"formation_energy_eV_per_atom": -0.539, "energy_above_hull_meV_per_atom": 27, "cohesive_energy_eV_per_atom": 3.52, "band_gap_eV": 0.0, "states_at_fermi_level_per_eV_per_atom": 0.27, "unenhanced_sommerfeld_coefficient_mJ_per_K2_per_mol_of_atoms": 0.64, "density_g_per_cm3": 7.5, "volume_Å3_per_atom": 23.91, "magnetic_order": "none", "dimensions_of_bonding": 3, "is_polar": false, "nearest_neighbours_Å": {"Rh–In": 2.63, "In–In": 3.1, "Y–In": 3.3}, "neighbours": {"Y": "12 In (6 at 3.30 and 6 at 3.31 Å) [cuboctahedron]", "Rh": "6 In at 2.63 Å [octahedron]", "In1": "8 In (4 at 3.10 and 4 at 3.30 Å) and 4 Y at 3.30 Å [cuboctahedron]", "In2": "1 Rh at 2.63 Å, 4 In at 3.10 Å and 4 Y at 3.31 Å"}, "lowest_mixture_of_other_formulas": [{"formula": "Y2RhIn8", "space_group": "P4/mmm", "share_of_atoms": 0.431, "formation_energy_eV_per_atom": -0.538, "structure_is_by_analogy": true}, {"formula": "YIn3", "space_group": "Pm-3m", "share_of_atoms": 0.392, "formation_energy_eV_per_atom": -0.528, "structure_is_from": "the Materials Project"}, {"formula": "Y3RhIn5", "space_group": "P-62m", "share_of_atoms": 0.176, "formation_energy_eV_per_atom": -0.718, "structure_is_by_analogy": true}], "energy_above_that_mixture_meV_per_atom": 27}, "notes_on_the_results": {"notes": ["No moments survive from a start with parallel spins."]}, "run_times": {"relaxation_and_ground_state": ["The learned potential PET-MAD, first guess at the structure, which DFT may not use (17 atoms): 11 s on 4 vCPUs (AMD EPYC).", "r²SCAN single point, 3 runs (17 atoms): from 5 s (5×5×5 k-mesh, light settings) to 12 s (3×3×3 k-mesh, spin-polarised) on 4 vCPUs (AMD EPYC), summing to 28 s.", "r²SCAN single point (17 atoms, 500 k-points): 11 s on 16 vCPUs (AMD EPYC).", "r²SCAN relaxation (17 atoms, 5×5×5 k-mesh, 5 steps): 13 s on 16 vCPUs (Intel Xeon).", "r²SCAN single point with band energies (17 atoms, 5×5×5 k-mesh, bands at 29 k-points): 9 s on 16 vCPUs (AMD EPYC).", "Together these used 11 vCPU-minutes."]}}